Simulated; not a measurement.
{"formula": "Na2TiCl6", "space_group": "R-3", "property": "orbital make-up of the electronic states", "method": {"name": "r²SCAN+rVV10, with Löwdin's projections of the states", "program": "our DFT code", "known_error": "In our tests on 61 crystals, our DFT code and VASP agreed within 0.05 eV on a centre and 1 point on a share nine times in ten, but another choice of orbitals often changes a share by 10 to 60% of itself, and typically moves a centre by 0.1 eV, or by 0.3 for an early metal's d and 0.7 for a metal's p."}, "notes": ["Our DFT code projects the states on free atoms' orbitals, made orthogonal by Löwdin's method, and our own script averages over energy, so counts and shares are approximate.", "A shell's centre is the mean energy of the middle 80% of its filled states, over all its element's atoms, and its marks are the means around their 10% and 90% points. Its count includes its share of the bonds, so a formally empty shell has one too.", "Energies are from the valence-band top, and states are counted down to −17 eV. A shell may have gaps between its marks, so its centre is a mean and needn't be a level. Weight in a distant band can pull a mark far out, and the centre too.", "The shares of the highest filled and the lowest empty state are means over any states that are degenerate with them. Those within 0.3 eV can differ, since a flatter band nearby can outweigh that state.", "The rest of the states lies in shells that aren't named, such as most elements' outer s, or in no orbital, as between the atoms. Most metals' empty p shells aren't projected on, so their neighbours' counts and shares take in part of that weight.", "The remaining notes are on the crystal's structure and ground state.", "The gap of a halide in r²SCAN+rVV10 is typically 25 to 35% too narrow, by our tests."], "values": {"filled_shells": {"Ti 3d": {"electrons_per_atom": 2.4, "centre_eV": null, "lower_mark_eV": null, "upper_mark_eV": -1.8}, "Cl 3p": {"electrons_per_atom": 5.5, "centre_eV": -1.48, "lower_mark_eV": -2.8, "upper_mark_eV": -0.3}}, "shares_within_0.3_eV_of_the_valence_band_top_percent": {"Cl 3p": 99, "the rest": 1}, "shares_within_0.3_eV_of_the_conduction_band_bottom_percent": {"Ti 3d": 82, "Cl 3p": 16, "the rest": 2}, "shares_of_the_highest_filled_state_percent": {"Cl 3p": 99, "the rest": 1}, "shares_of_the_lowest_empty_state_percent": {"Ti 3d": 84, "Cl 3p": 13, "the rest": 3}}, "structure": {"cell": {"a": 6.667, "c": 16.694}, "sites": [["Na", "6c", 0, 0, 0.3139], ["Ti", "3a", 0, 0, 0], ["Cl", "18f", -0.033, 0.27, 0.9184]], "relaxed_in": "r²SCAN+rVV10", "starting_structure": "a calculated one, made by putting other elements into a structure from the Materials Project or the Crystallography Open Database and relaxing it with the learned potential PET-OMat"}, "ground_state": {"method": "r²SCAN+rVV10", "program": "our DFT code", "energy_above_hull_meV_per_atom": 15, "magnetic_order": "none"}, "notes_on_the_results": {"notes": ["Part of Ti 3d lies far down, among the s bands, which pull its lower mark down to −7.7 eV, and can pull its centre too, which comes out at −2.49 eV, so neither is given as a value.", "The remaining notes are on the crystal's structure and ground state.", "The crystal lies 15 meV per atom above another structure of this formula, one from Alexandria in space group P2_1/c."]}, "run_times": {"this_property": ["Our DFT code, r²SCAN+rVV10 single point with density of states (9 atoms, 5×5×5 k-mesh, 10×10×10 k-mesh for the density of states): 14 s on 16 vCPUs (Intel Xeon)."]}}